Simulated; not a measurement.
{"material": "P6/mmm ThNi₂(0001) on Fm-3m TiN(100)", "family": "joints between two conductors", "design": {"substrate": "TiN", "film": "ThNi2", "fit": 1}, "method": "One abrupt interface between two stoichiometric slabs in vacuum, at 0 K, with the film strained to the substrate. Each crystal was relaxed beforehand in r²SCAN+rVV10 in VASP. The learned potential PET-MAD ranked its faces and endings, and with D3 chose the arrangement, and but for a ferromagnet set the film's thinning and inner displacements and each slab's far face, which DFT holds as they are. r²SCAN+rVV10 in our DFT code (PAW, 480 eV, dipole correction) relaxed up to 6 Å on each side of the interface, and the same atoms of each slab alone, for up to three pairs of endings. The values are those of the pair with the highest work of separation less what its two cuts cost in the potential.", "check_against_measurements": {"summary": "The works were compared with published values for 30 pairs. The 6 pairs of solid elements, whose values rest on estimated surface energies, were 0.27 J/m² off (root mean square), but the 24 of a metal on a carbide, nitride or boride, mostly measured as liquid drops and then raised by 28% (the median by which the solid metals' calculated surface energies exceed their liquids' measured surface tensions), were 1.3 J/m² too high on average, and their differences hardly beat predicting none (1.15 against 1.26 J/m²). The work functions of 41 faces, nearly all of elements, were 0.31 eV off, and 0.11 eV too low on average. Works between other compounds, and the distance, are unchecked. About a fifth of the library was added after this comparison: most of its magnets, ordered alloys and semimetals, every crystal of over 24 atoms, and those with Pr, Nd or a noble gas.", "properties": {"work of separation": {"bar": "missed, with an error in a change of 1.18 J/m², against a bar of 0.45 and 1.44 for predicting no change", "least_change_taken_as_resolved": "1.45 J/m²"}, "contact potential": {"bar": "missed, with an error in a change of 0.41 eV, against a bar of 0.30 and 0.82 for predicting no change", "least_change_taken_as_resolved": "0.45 eV"}}}, "known_limit": "Where a line on other endings gives only their values, their warnings weren't printed. Such an ending may have a field, charge in its bands, next to no gap or rearranged atoms, as about half of those in a test of junctions did.", "warnings": ["Nothing tests whether the two crystals would react, or whether this interface could be grown. Other faces, endings or oxygen contents can give very different values."], "caution": "Some of these results are doubtful; see the notes after them.", "substrate": {"formula": "TiN", "space_group": "Fm-3m", "lattice_lengths_A": [4.233, 4.233, 4.233], "face": "(100)", "cells_in_the_ending": 1, "outer_planes_before_relaxing": "TiN, TiN at 2.1 Å", "bare_work_function_eV": 2.82}, "film": {"formula": "ThNi2", "space_group": "P6/mmm", "lattice_lengths_A": [4.066, 4.066, 3.759], "face": "(0001)", "cells_in_the_ending": 1, "outer_planes_before_relaxing": "Ni₂, Th at 1.9 Å", "bare_work_function_eV": 3.76}, "fit": "3 cells of ThNi₂(0001) on 5 of TiN(100), with [11-20] along [001], in 44.8 Å² and 96 atoms; the film is strained by +4.1% and +0.2% in the plane and −2.7% along its normal", "values": {"work_of_separation_J_per_m2": 2.5, "shortest_distance_across_A": 1.86, "contact_potential_eV": 0.94}, "standard_errors": {}, "definitions": {"work_of_separation_J_per_m2": "The energy to part the interface into two relaxed slabs, with the film still strained.", "shortest_distance_across_A": "The shortest distance between an atom of the substrate and one of the film.", "contact_potential_eV": "The film's work function less the substrate's, on the bare faces that join."}, "search": ["the learned potential PET-MAD, with D3's dispersion, relaxed 32 placings of 2 pairs of endings, and has a work of separation of 2.93 J/m² for this one", "TiN ends, before relaxing and in one cell of its face, in TiN, TiN at 2.1 Å", "ThNi₂ ends, before relaxing and in one cell of its face, in Ni₂, Th at 1.9 Å"], "other_endings": ["in the same DFT with ThNi₂ ending in Th, Ni₂ at 1.9 Å, which ranks 1.03 J/m² behind: contact potential +0.18 eV and work of separation 1.49 J/m²"], "bonding": "shortest distance across 1.86 Å (Ni–N, the film's atom first); contacts within 1.17 times their covalent radii and 0.7 Å of both atoms' shortest: Ni–N 8.9 per nm² at 1.86–1.88 Å, Th–N 2.2 per nm² at 2.70 Å, Ni–Ti 4.5 per nm² at 3.10 Å", "structure": {"cell_A": [[2.993, 2.993, 0.0], [-8.979, 5.986, 0.0], [0.0, 0.0, 38.4]], "symbols": "Ti N Ti N Ti N Ti N Ti N Ti N Ti N Ti N Ti N Ti N Ti N Ti N Ti N Ti N Ti N Ti N Ti N Ti N Ti N Ti N Ti N Ti N Ti N Ti N Ti N Ti N Ti N Ti N Ti N Ti N Th Ni Ni Th Ni Ni Th Ni Ni Th Ni Ni Th Ni Ni Th Ni Ni Th Ni Ni Th Ni Ni Th Ni Ni Th Ni Ni Th Ni Ni Th Ni Ni", "substrate_atoms": 60, "positions_from_the_learned_potential_A": [[-4.49, 7.48, 6.98], [-5.98, 5.99, 6.79], [-5.99, 5.98, 8.98], [-4.49, 7.48, 8.96], [-4.49, 7.48, 11.06], [-5.99, 5.98, 11.09], [-5.98, 5.98, 13.18], [-4.49, 7.48, 13.17], [-4.48, 7.48, 15.26], [-5.98, 5.98, 15.29], [-5.98, 5.98, 17.37], [-4.48, 7.48, 17.28], [-1.5, 4.49, 6.98], [-2.99, 2.99, 6.79], [-3.0, 2.99, 8.98], [-1.5, 4.49, 8.96], [-1.5, 4.49, 11.06], [-2.99, 2.99, 11.09], [-2.99, 2.99, 13.21], [-1.5, 4.49, 13.19], [-1.5, 4.49, 15.35], [-2.99, 2.99, 15.32], [-2.99, 2.99, 17.35], [-1.5, 4.49, 17.49], [-4.49, 4.49, 6.98], [-2.99, 5.99, 6.79], [-3.0, 5.98, 8.98], [-4.49, 4.49, 8.96], [-4.49, 4.49, 11.06], [-2.99, 5.98, 11.09], [-2.99, 5.98, 13.2], [-4.49, 4.49, 13.18], [-4.49, 4.49, 15.29], [-2.99, 5.98, 15.33], [-3.0, 6.0, 17.44], [-4.5, 4.5, 17.37], [-7.48, 7.48, 6.98], [-8.98, 5.99, 6.79], [2.99, 2.99, 8.98], [-7.48, 7.48, 8.96], [1.49, 1.5, 11.06], [-5.99, 8.98, 11.09], [-0.0, 0.0, 13.18], [1.5, 1.5, 13.17], [1.49, 1.5, 15.26], [-8.98, 5.99, 15.29], [-0.0, 0.01, 17.37], [1.49, 1.5, 17.28], [-1.5, 1.49, 6.98], [0.0, 2.99, 6.79], [-0.0, 2.99, 8.98], [-1.5, 1.49, 8.96], [-1.5, 1.5, 11.06], [-0.0, 2.99, 11.09], [-0.01, 3.0, 13.2], [-1.5, 1.5, 13.18], [-1.5, 1.5, 15.29], [-0.0, 3.0, 15.33], [0.01, 2.98, 17.44], [-1.48, 1.49, 17.37], [-0.49, 0.5, 31.61], [-4.82, 7.83, 30.11], [-7.12, 7.13, 30.11], [-0.5, 0.49, 28.12], [-4.83, 7.83, 26.37], [-7.13, 7.13, 26.36], [-0.49, 0.5, 24.54], [-4.71, 7.71, 23.09], [-7.24, 7.25, 23.1], [-0.16, 0.17, 21.1], [-4.64, 7.64, 19.14], [-7.32, 7.33, 19.14], [-5.48, 5.49, 31.61], [-3.82, 3.84, 30.11], [-3.13, 6.13, 30.11], [-5.49, 5.48, 28.12], [-3.83, 3.84, 26.37], [-3.14, 6.14, 26.36], [-5.48, 5.49, 24.54], [-3.99, 4.0, 21.76], [-3.0, 5.99, 22.84], [-5.82, 5.83, 21.1], [-4.4, 4.4, 19.23], [-3.21, 6.21, 20.51], [-1.49, 4.49, 31.61], [0.17, 2.84, 30.11], [-2.13, 2.14, 30.11], [-1.5, 4.48, 28.12], [0.16, 2.84, 26.37], [-2.14, 2.15, 26.36], [-1.49, 4.49, 24.54], [0.02, 2.98, 22.85], [-1.99, 2.0, 21.76], [-1.49, 4.49, 20.14], [0.22, 2.78, 20.51], [-1.59, 1.59, 19.23]], "relaxed_positions_A": [[-4.49, 7.48, 6.98], [-5.98, 5.99, 6.79], [-5.99, 5.98, 8.98], [-4.49, 7.48, 8.96], [-4.49, 7.48, 11.06], [-5.99, 5.98, 11.09], [-5.98, 5.98, 13.18], [-4.49, 7.48, 13.17], [-4.49, 7.48, 15.27], [-5.99, 5.99, 15.32], [-5.99, 5.99, 17.39], [-4.48, 7.47, 17.32], [-1.5, 4.49, 6.98], [-2.99, 2.99, 6.79], [-3.0, 2.99, 8.98], [-1.5, 4.49, 8.96], [-1.5, 4.49, 11.06], [-2.99, 2.99, 11.09], [-2.99, 2.99, 13.21], [-1.5, 4.49, 13.18], [-1.5, 4.49, 15.31], [-2.99, 2.99, 15.34], [-2.99, 2.99, 17.36], [-1.5, 4.49, 17.47], [-4.49, 4.49, 6.98], [-2.99, 5.99, 6.79], [-3.0, 5.98, 8.98], [-4.49, 4.49, 8.96], [-4.49, 4.49, 11.06], [-2.99, 5.98, 11.09], [-2.99, 5.98, 13.19], [-4.49, 4.49, 13.18], [-4.49, 4.48, 15.29], [-2.99, 5.98, 15.35], [-3.02, 6.01, 17.45], [-4.5, 4.5, 17.39], [-7.48, 7.48, 6.98], [-8.98, 5.99, 6.79], [2.99, 2.99, 8.98], [-7.48, 7.48, 8.96], [1.49, 1.5, 11.06], [-5.99, 8.98, 11.09], [-0.01, 0.0, 13.18], [1.49, 1.5, 13.17], [1.49, 1.5, 15.27], [-8.98, 5.98, 15.32], [-0.0, -0.0, 17.39], [1.49, 1.5, 17.32], [-1.5, 1.49, 6.98], [0.0, 2.99, 6.79], [-0.0, 2.99, 8.98], [-1.5, 1.49, 8.96], [-1.5, 1.5, 11.06], [-0.0, 2.99, 11.09], [-0.01, 3.0, 13.19], [-1.5, 1.5, 13.18], [-1.5, 1.5, 15.29], [-0.0, 2.99, 15.35], [0.02, 2.97, 17.45], [-1.49, 1.49, 17.39], [-0.49, 0.49, 31.64], [-4.82, 7.82, 30.14], [-7.12, 7.13, 30.14], [-0.5, 0.49, 28.16], [-4.83, 7.82, 26.4], [-7.13, 7.13, 26.4], [-0.49, 0.49, 24.57], [-4.75, 7.74, 23.17], [-7.21, 7.21, 23.18], [-0.18, 0.17, 21.15], [-4.63, 7.62, 19.19], [-7.35, 7.34, 19.19], [-5.48, 5.48, 31.64], [-3.82, 3.83, 30.14], [-3.13, 6.13, 30.14], [-5.49, 5.48, 28.16], [-3.83, 3.83, 26.4], [-3.14, 6.13, 26.4], [-5.48, 5.48, 24.57], [-3.99, 3.98, 21.83], [-3.01, 6.0, 22.92], [-5.81, 5.81, 21.15], [-4.4, 4.4, 19.25], [-3.19, 6.19, 20.54], [-1.49, 4.48, 31.64], [0.17, 2.84, 30.14], [-2.13, 2.14, 30.14], [-1.5, 4.48, 28.16], [0.16, 2.83, 26.4], [-2.14, 2.14, 26.4], [-1.49, 4.48, 24.57], [0.03, 2.96, 22.92], [-2.0, 2.0, 21.83], [-1.5, 4.49, 20.18], [0.2, 2.79, 20.54], [-1.58, 1.58, 19.25]], "largest_force_eV_per_A": 0.051}, "notes_on_the_results": {"warnings": ["The interface has rearranged, moving an atom of Ni in ThNi₂ by 1.5 Å. The work includes that, and another search could end elsewhere."]}, "run_times": ["structure search with the learned potential PET-MAD and D3 (96 atoms): 171 s on 16 vCPUs (Intel Xeon).", "r²SCAN+rVV10 relaxation of a slab in our DFT code, 3 runs (36 to 96 atoms): 221 to 862 s each on 16 vCPUs (AMD EPYC).", "r²SCAN+rVV10 single point of a slab in our DFT code, 3 runs (36 to 96 atoms): 157 to 783 s each on 16 vCPUs (AMD EPYC).", "r²SCAN+rVV10 relaxation of a slab in our DFT code, 2 runs (60 to 96 atoms): 39 to 330 s each on 16 vCPUs (AMD EPYC).", "r²SCAN+rVV10 single point of a slab in our DFT code, 2 runs (60 to 96 atoms): 70 to 222 s each on 16 vCPUs (AMD EPYC)."]}